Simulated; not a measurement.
{"formula": "TlPaTiO5", "space_group": "C2/c", "property": "elastic stiffness", "method": {"name": "r²SCAN, from the stresses under small strains with the atoms relaxed, at 0 K", "program": "dft", "known_error": "In our tests of r²SCAN on semiconductors and insulators without moments, the bulk modulus was typically 6% from the measured one (167 crystals), and the shear modulus 4%, mostly too high (57), but no tested crystal had Pa."}, "notes": ["The values leave out spin–orbit coupling.", "The remaining notes are on the crystal's structure and ground state.", "Few compounds of Pa have been made, so a missing competing phase is likelier than usual.", "Where empty 5f levels set the gap, that in r²SCAN can be far narrower than a hybrid functional's, and we haven't tested it against measurement.", "With spin–orbit coupling a gap in r²SCAN is usually too narrow, so it needn't be nearer the real one than the gap without."], "caution": "Some of these results are doubtful; see the notes after them.", "structure": {"cell": {"a": 7.589, "b": 9.993, "c": 8.116, "beta": 115.79}, "sites": [["Tl", "4e", 0, 0.3309, 0.25], ["Pa", "4a", 0, 0, 0], ["Ti", "4e", 0, 0.6883, 0.25], ["O", "4e", 0, 0.0636, 0.25], ["O", "8f", 0.0828, 0.2032, 0.6147], ["O", "8f", 0.1981, 0.4214, 0.8951]], "relaxed_in": "r²SCAN", "starting_structure": "a calculated one from the Alexandria database"}, "values": {"bulk_modulus_GPa": null, "shear_modulus_GPa": null, "young_modulus_GPa": null, "poisson_ratio": null, "elastically_stable": null, "elastic_constants_GPa": null, "density_g_per_cm3": 6.75}, "ground_state": {"method": "r²SCAN", "program": "dft", "energy_above_hull_meV_per_atom": 37, "magnetic_order": "none"}, "notes_on_the_results": {"notes": ["A strain of about 1% moves atoms by up to 0.16 Å, too far for the stresses to be taken as linear in it, so there are no reliable elastic constants. The crystal is very soft along that motion, or unstable. Atoms of the site O1, counting that element's sites in the structure's order, move furthest, one of them roughly along [201], under the strain ε₂ = −1%, ε₄ = +1.5% (x along a and y in the plane of a and b).", "A linear fit to the stresses all the same gives, in GPa, C₁₁ = 100, C₁₂ = 52.9, C₁₃ = 45.7, C₂₂ = 163, C₂₃ = 54.1, C₃₃ = 122, C₄₄ = −27.4, C₅₅ = 50.2, C₆₆ = 17.4, C₁₅ = 23.7, C₂₅ = 10.9, C₃₅ = −20.3, C₄₆ = 23.4 (atoms relaxed under strains of about 1%, x along a and y in the plane of a and b). By those the crystal would be mechanically unstable, but such a fit can't show that it is. These numbers may be far off, and don't count as results."]}, "run_times": {"this_property": ["r²SCAN relaxation in a fixed cell for the elastic constants, 8 runs (16 atoms, 84 k-points): from 18 s to 56 s (both of those: 7 steps) on 16 vCPUs, summing to 4.2 min."]}}